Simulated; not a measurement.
{"formula": "TbErAg2S4", "space_group": "Cmm2", "property": "effective masses", "method": {"name": "r²SCAN without spin–orbit coupling or phonons, as the bare bands' conductivity masses, averaged over each edge's carriers at 300 K", "program": "Our DFT code and BoltzTraP2 26.3.1", "known_error": "We have no test with 4f electrons in the core, and in our tests against HSE06 with spin–orbit coupling, r²SCAN's mean masses were 8% off for the electrons of 12 semiconductors and 13% off for the holes of nine, which were mostly too light."}, "notes": ["A carrier's mass is the harmonic mean over directions.", "The distance to the next band is the least at one k-point, among the states within 0.1 eV of the edge.", "Real 4f levels, which are left out, can lie within the gap, and then take the place of a band edge.", "The remaining notes are on the crystal's structure and ground state.", "Tb and Er are calculated as trivalent, with their 4f electrons held in the core, so those moments and levels are left out. Their PAW files are pslibrary's, regenerated with an added f projector that was set by agreement with VASP.", "r²SCAN puts Cu's and Ag's filled d levels too high, so such a compound's gap is typically 0.6 to 1.1 eV too narrow, and can close."], "values": {"electron_mass_mₑ": 0.55, "electron_masses_by_direction_mₑ": {"along c": 0.44, "along a": 0.47, "along b": 1.0}, "electron_density_of_states_mass_mₑ": 0.57, "effective_density_of_conduction_states_at_300_K_per_cm3": 1.1e+19, "conduction_bottom_at": "Γ", "distance_to_the_next_conduction_band_eV": 0.17, "hole_mass_mₑ": 0.71, "hole_masses_by_direction_mₑ": {"along c": 0.71, "along b": 0.71, "along a": 0.72}, "hole_density_of_states_mass_mₑ": 0.69, "effective_density_of_valence_states_at_300_K_per_cm3": 1.4e+19, "valence_top_at": "Γ", "distance_to_the_next_valence_band_eV": 0.45}, "structure": {"cell": {"a": 9.223, "b": 9.229, "c": 4.075}, "sites": [["Ag", "4c", 0.25, 0.25, 0], ["Tb", "2a", 0, 0, 0.2271], ["Er", "2b", 0, 0.5, 0.77], ["S", "4d", 0.2029, 0, 0.73], ["S", "4e", 0, 0.3019, 0.2662]], "relaxed_in": "r²SCAN", "starting_structure": "a calculated one from the Open Quantum Materials Database"}, "ground_state": {"method": "r²SCAN", "program": "our DFT code", "energy_above_hull_meV_per_atom": 2, "magnetic_order_without_4f_moments": "none"}, "run_times": {"this_property": ["Our DFT code, r²SCAN single point with band energies, 2 runs (8 atoms, 48 k-points): 13 s (bands at 63 k-points) and 13 s (bands at 52 k-points) on 4 vCPUs (Intel Xeon).", "Our DFT code, r²SCAN single point with band energies, 4 runs (8 atoms, 48 k-points): from 9 s (bands at 269 k-points) to 16 s (bands at 320 k-points) on 16 vCPUs (Intel Xeon), summing to 51 s.", "BoltzTraP2, band interpolation and Boltzmann transport (8 atoms, 4 bands, 571 irreducible k-points): 25 s on 4 vCPUs (AMD EPYC).", "Together these used 17 vCPU-minutes."]}}